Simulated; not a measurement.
{"formula": "Sr3CuFe2O9", "space_group": "P-3m1", "property": "relaxed structure and formation energy", "method": {"name": "r²SCAN+U (U = 2.5 eV on Fe)", "program": "dft", "known_error": "On oxides and halides with a U in our tests, it missed measured formation enthalpies by 0.03 eV per atom and volumes by 1% on average. Its competing phases and elements may have used any of our builds. Put on one zero, their energies agreed within 0.13 meV per atom in nine of ten, but about one magnetic run in fifty ended in another state."}, "notes": ["A learned potential took the relaxation's first steps, and DFT finished it. No distortion of lower symmetry was looked for, except any that an order of spins or orbitals brings, so the crystal may be unstable against one.", "The hull is built from a list of measured and predicted phases of these elements, in the same method. Most of those were relaxed by a learned potential and then loosely by DFT, which in a few left the potential's cell as it was.", "The energies of the metals with a U, and of O₂, F₂ and Cl₂, each have a shift that is fitted to measured formation enthalpies.", "The states at the Fermi level are averaged over about 0.1 eV.", "A label such as Sr1 counts that element's sites, in the structure's order.", "The formation energy is relative to fcc Sr (ferromagnetic in r²SCAN, unlike the real metal; the moments lower that metal by about 8 meV per Sr atom), fcc Cu, Fe's fitted energy and O₂'s fitted energy.", "Our list of phases has no other structure of this formula, so none was compared.", "r²SCAN binds monovalent Cu in oxides too weakly against divalent Cu and the metal, by about 0.1 eV for each Cu atom in our test against measurement. So it makes Cu₂O unstable against CuO and Cu, though the real one is stable.", "r²SCAN+U can choose the wrong magnetic order, or give one to a crystal that really has none."], "caution": "Some of these results are doubtful; see the notes after them.", "values": {"formation_energy_eV_per_atom": -2.024, "energy_above_hull_meV_per_atom": 48, "band_gap_eV": 0.0, "states_at_fermi_level_per_eV_per_atom": 0.31, "unenhanced_sommerfeld_coefficient_mJ_per_K2_per_mol_of_atoms": 0.74, "density_g_per_cm3": 5.71, "volume_Å3_per_atom": 11.29, "magnetic_order": "antiferromagnetic", "kind_of_order_is_decided_in_this_method": true, "net_moment_μB_per_formula_unit": 0.0, "dimensions_of_bonding": 3, "is_polar": false, "nearest_neighbours_Å": {"Fe–O": 1.88, "Cu–O": 1.94, "Sr–O": 2.7}, "neighbours": {"Sr1": "12 O (6 at 2.70 and 6 at 2.71 Å) [SrO₁₂ cuboctahedron]", "Sr2": "12 O (6 at 2.71 and 6 at 2.72 Å) [SrO₁₂ cuboctahedron]", "Cu": "6 O at 1.94 Å [CuO₆ octahedron]", "Fe": "6 O (3 at 1.88 and 3 at 1.93 Å) [FeO₆ octahedron]", "O1": "2 Fe at 1.93 Å (180° apart) and 4 Sr (2 at 2.71 and 2 at 2.72 Å)", "O2": "1 Fe at 1.88 Å, 1 Cu at 1.94 Å (Fe–O–Cu 179°) and 4 Sr (1 at 2.70, 2 at 2.71 and 1 at 2.72 Å)"}, "shortest_distances_of_other_pairs_Å": {"Sr–Fe": 3.29, "Sr–Cu": 3.32, "Cu–Fe": 3.82, "Sr–Sr": 3.83, "Fe–Fe": 3.86}, "lowest_mixture_of_other_formulas": [{"formula": "SrFeO3", "space_group": "Pm-3m", "share_of_atoms": 0.667, "formation_energy_eV_per_atom": -2.236, "structure_is_from": "the Materials Project"}, {"formula": "SrCu2O4", "space_group": "I4_1/a", "share_of_atoms": 0.233, "formation_energy_eV_per_atom": -1.552, "structure_is_by_analogy": true}, {"formula": "SrO2", "space_group": "C2/c", "share_of_atoms": 0.1, "formation_energy_eV_per_atom": -2.196, "structure_is_from": "OQMD"}], "energy_above_that_mixture_meV_per_atom": 48}, "structure": {"cell": {"a": 5.428, "c": 6.637}, "sites": [["Sr", "1a", 0, 0, 0], ["Sr", "2d", "1/3", "2/3", 0.3345], ["Cu", "1b", 0, 0, 0.5], ["Fe", "2d", "1/3", "2/3", 0.8298], ["O", "3e", 0.5, 0, 0], ["O", "6i", 0.1676, 0.8324, 0.67]], "relaxed_in": "r²SCAN+U (U = 2.5 eV on Fe)", "before_relaxation": {"source": "a calculated one from the Alexandria database", "space_group": "P-3m1", "cell": {"a": 5.529, "c": 6.765}, "sites": [["Sr", "1a", 0, 0, 0], ["Sr", "2d", "1/3", "2/3", 0.3377], ["Cu", "1b", 0, 0, 0.5], ["Fe", "2d", "1/3", "2/3", 0.832], ["O", "3e", 0.5, 0, 0], ["O", "6i", 0.1668, 0.8332, 0.6682]]}}, "notes_on_the_results": {"notes": ["Through its 12 O, Sr1 shares faces with 6 Sr, 2 Cu and 6 Fe, and corners with 12 Sr. Through its 12 O, Sr2 shares faces with 6 Sr, 3 Cu and 5 Fe, and corners with 12 Sr. Through its 6 O, Cu shares faces with 8 Sr, and corners with 6 Fe. Through its 6 O, Fe shares faces with 8 Sr, and corners with 3 Cu and 3 Fe (Fe–O–Fe 180°).", "The SrO₂ in the mixture lies 9 meV per atom below a measured form, which is in space group I4/mmm (COD 1010114).", "Occupations of the d shells' natural orbitals, out of 1 for each spin, with U = 2.5 eV on Fe: Fe, majority 1.00 × 3, 0.84 × 2 and minority 0.32 × 2, 0.18 × 3.", "The electrons with a U may settle in several states, and this is the lowest that a search found in this cell.", "The crystal comes out as a metal with its U, which suits insulators: a U favours moments, and an order of charges or orbitals that would open a gap can be missed."]}, "run_times": {"relaxation_and_ground_state": ["The learned potential PET-OMat, first guess at the structure, which DFT may not use (15 atoms): 12 s on 4 vCPUs (AMD EPYC).", "r²SCAN+U single point, 17 runs (spin-polarised): from 13 s (15 atoms, 72 k-points) to 79 s (30 atoms, 36 k-points, light settings) on 4 vCPUs (AMD EPYC), summing to 11 min.", "r²SCAN+U single point, 15 runs (spin-polarised): from 8 s (15 atoms, 135 k-points, light settings) to 32 s (30 atoms, 243 k-points) on 16 vCPUs, summing to 3.4 min.", "r²SCAN+U search for the lowest filling of the orbitals, 2 runs (spin-polarised, light settings): 22 s (30 atoms, 9 k-points) and 1.9 min (15 atoms, 18 k-points) on 4 vCPUs (AMD EPYC).", "r²SCAN+U relaxation, 3 runs (spin-polarised): from 24 s (15 atoms, 288 k-points, 7 steps) to 34 s (30 atoms, 144 k-points, 6 steps) on 16 vCPUs (AMD EPYC), summing to 86 s.", "r²SCAN+U single point (15 atoms, 144 k-points, light settings): 15 s on 4 vCPUs (AMD EPYC).", "r²SCAN+U single point, 2 runs (30 atoms, 72 k-points, spin-polarised, light settings): 44 s to 2.2 min each on 16 vCPUs (AMD EPYC).", "r²SCAN+U single point (60 atoms, 96 k-points, spin-polarised, light settings): 12 min on 32 vCPUs (AMD EPYC).", "r²SCAN+U single point, with its SCF unconverged (60 atoms, 96 k-points, spin-polarised, light settings): 7.5 min on 16 vCPUs (AMD EPYC).", "r²SCAN+U single point with band energies (30 atoms, 243 k-points, bands at 69 k-points, spin-polarised): 49 s on 16 vCPUs (AMD EPYC).", "Together these used 11 vCPU-hours."]}}